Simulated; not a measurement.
{"material": "amorphous Ti₄₈Ta₂₅Ge₂₀Nb₇ oxide", "nominal_atomic_percent": {"Ge": 6.33, "Nb": 2.22, "O": 68.35, "Ta": 7.91, "Ti": 15.19}, "how_its_cells_were_made": "The learned potential PET-MAD-S 1.6 cooled 6 melts of about 99 atoms (starting temperature 2700 to 4000 K) at 60 to 87 K/ps, with its pressure corrected to DFT's, to 45% of their starting temperature, and then to 300 K in a few ps. VASP, in r²SCAN+rVV10 without spin, then relaxed each glass's atoms and volume at 0 K. Springs kept the hot anions from pairing. So fast a quench leaves more disorder than a real glass has, and the composition may really crystallise or unmix.", "cell": "Number 2 of 6. One cell's values scatter about the glass's.", "atoms_in_the_cell": {"Ge": 7, "Nb": 2, "O": 69, "Ta": 8, "Ti": 15}, "structure": {"method": "A learned potential's quench, last relaxed in r²SCAN+rVV10 by our DFT code.", "cubic_cell_side_angstrom": 10.921, "positions_angstrom": {"Ge": [[0.78, 10.57, 10.67], [3.2, 8.76, 7.13], [3.32, 0.79, 6.35], [2.56, 5.81, 7.58], [7.8, 0.75, 3.98], [4.36, 3.53, 6.17], [6.25, 3.59, 3.78]], "Nb": [[2.81, 2.91, 2.83], [10.2, 4.79, 8.48]], "O": [[3.23, 9.98, 3.4], [5.39, 9.83, 1.46], [6.72, 5.28, 7.05], [4.88, 8.16, 10.4], [5.5, 3.06, 7.43], [4.89, 8.42, 6.92], [6.09, 5.7, 10.74], [9.42, 7.89, 2.77], [2.94, 9.27, 8.78], [6.47, 1.79, 3.52], [9.38, 1.47, 4.01], [1.04, 6.22, 1.71], [5.02, 0.16, 6.39], [9.95, 8.89, 8.01], [9.71, 8.84, 5.4], [7.31, 3.33, 0.64], [0.97, 5.68, 8.28], [7.54, 10.81, 5.48], [2.39, 7.29, 6.67], [9.49, 6.06, 7.07], [2.06, 4.45, 3.85], [1.58, 1.51, 6.54], [7.85, 3.71, 4.61], [3.44, 7.65, 1.92], [0.19, 3.2, 8.11], [8.2, 8.46, 10.88], [9.92, 10.56, 10.13], [6.62, 4.93, 2.61], [9.47, 2.31, 10.28], [1.33, 0.77, 9.46], [3.76, 2.15, 5.2], [8.86, 3.54, 7.33], [4.91, 2.83, 10.48], [10.78, 3.2, 5.16], [2.58, 10.09, 6.16], [5.53, 8.89, 4.28], [1.5, 1.69, 3.73], [0.49, 0.48, 1.26], [2.54, 9.97, 0.46], [7.04, 2.11, 9.04], [10.07, 0.53, 6.47], [1.02, 9.0, 2.31], [8.31, 4.71, 9.45], [9.74, 6.72, 9.7], [9.86, 5.33, 3.55], [7.43, 8.63, 6.61], [7.36, 7.12, 8.64], [9.73, 3.24, 2.06], [6.87, 7.67, 2.13], [0.44, 10.52, 4.14], [2.29, 3.58, 9.61], [5.06, 0.13, 9.62], [3.5, 1.63, 7.98], [7.73, 6.55, 4.71], [0.9, 7.19, 4.38], [4.01, 5.95, 8.57], [8.03, 10.76, 8.29], [8.64, 5.67, 1.09], [3.11, 1.25, 1.99], [5.19, 4.4, 4.92], [3.83, 5.0, 0.53], [2.88, 4.32, 6.7], [4.73, 3.37, 2.51], [2.33, 6.66, 10.49], [7.43, 0.17, 0.33], [1.83, 3.54, 1.41], [7.98, 10.31, 2.84], [0.57, 8.74, 10.61], [10.82, 4.54, 10.48]], "Ta": [[10.74, 8.64, 3.87], [5.61, 4.08, 0.84], [8.1, 6.39, 2.82], [7.81, 6.7, 6.64], [1.72, 0.02, 2.62], [8.41, 0.87, 9.85], [7.22, 9.47, 1.37], [8.97, 10.01, 6.8]], "Ti": [[4.47, 8.9, 2.81], [1.84, 7.77, 1.04], [4.26, 6.43, 10.28], [0.22, 1.42, 5.25], [7.83, 6.53, 10.19], [5.15, 1.83, 9.01], [0.78, 5.64, 3.43], [5.89, 9.57, 5.92], [3.98, 9.71, 10.19], [9.17, 3.82, 0.51], [1.67, 2.21, 8.46], [1.77, 4.71, 10.89], [7.33, 3.78, 8.03], [9.84, 8.51, 9.75], [9.47, 3.43, 3.93]]}}, "density": {"method": "The volume that VASP's r²SCAN+rVV10 gave after the learned potential's quench.", "known_error": "It was 4% from the measured density (root mean square) in 45 oxide glasses and dense films.", "g_per_cm3": 5.05}, "thermal_conductivity": {"method": "Calculated by the harmonic theory of Allen and Feldman, in r²SCAN+rVV10 without spin, by our plane-wave PAW DFT code. That relaxed the cell's atoms again at its volume, to 0.003 eV/Å, and found its force constants by perturbation theory, at 500 eV and Γ. They were interpolated to 4×4×4 wavevectors, with the long-ranged forces of the Born charges. A mode's diffusivity sums its couplings to the others by the heat flux, and we gave that sum's delta function a Gaussian's standard deviation of 1.2 meV, which is four spacings of the lower half of the modes. The modes have Bose–Einstein statistics, and the structure is frozen at every temperature. Anharmonicity, the long free paths of sound waves, any electrons' heat and a film's interfaces are left out.", "known_error": "It usually reads low, and it failed its check on films. For about 55 bulk oxide glasses at room temperature, it gave a median 0.8 of the measured value, and 0.65 to 1.1 for eight in ten. About a quarter of those were measured as diffusivities, which we multiplied by our own heat capacities. For 19 oxide and nitride films the median was 0.8 too, but that range was 0.5 to 1.6, and it predicted the changes between one laboratory's films no better than assuming none. In–Zn and In–Ga–Zn oxides read 0.45 to 0.75, and no oxide of Hf or Zr could be checked. Other temperatures are nearly unchecked, and the cold values can be much lower still, as Si₃N₄'s was at 100 K.", "at_300_k_w_per_m_k": 0.847, "along_x_y_and_z_at_300_k_w_per_m_k": [0.847, 0.916, 0.777], "by_temperature_w_per_m_k": {"100 K": 0.42, "150 K": 0.581, "200 K": 0.698, "250 K": 0.783, "300 K": 0.847, "400 K": 0.93, "500 K": 0.98, "600 K": 1.01}}, "dielectric_response": {"method": "Perturbation theory in r²SCAN+rVV10 by our DFT code, on a shifted 2×2×2 mesh, with the ions' part from the harmonic modes at Γ. One soft mode can dominate that part in a cell.", "known_error": "These weren't themselves checked against measurements. In 356 oxide cells both constants were a median 2% above those of a method in VASP, whose static constant erred by about 25% against measured oxides. That one was 1.6 to 1.8 times too high for five of nine films with much La or Zr, and only 0.4 to 0.6 of the four highest measured constants, those of Nb₂O₅, SrTa₂O₆, LaLuO₃ and a bismuth borate.", "electronic_dielectric_constant": 4.44, "static_dielectric_constant": 19.5, "mean_born_charges_e": {"Ge": 3.92, "Nb": 6.51, "O": -2.42, "Ta": 6.47, "Ti": 4.97}}, "run_times": ["r²SCAN+rVV10 relaxation, perturbation theory with a field and Allen–Feldman sums in our DFT code (101 atoms): 585 s on 16 vCPUs (AMD EPYC)."]}